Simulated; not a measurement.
{"formula": "HgCl", "space_group": "I4/mmm", "property": "an insulator's quasiparticle gap, as photoemission measures it", "method": {"name": "a repeat of G₀W₀, starting from the crystal as relaxed in r²SCAN+rVV10", "program": "VASP 6.6.1", "settings": {"start": "r²SCAN"}, "as_run": ["G₀W₀ was repeated only on a coarser k-mesh and with the smaller bases, with no estimate of the repeat's own error. The corrections for finer meshes and for the largest basis are our DFT code's in both results, and are unchecked."], "by_quantity": ["band gap, least direct gap: G₀W₀ from r²SCAN"], "the_first_calculation_in_general": "One step of many-body perturbation theory corrects a starting functional's band edges for screened exchange and correlation. Excitons, phonons and spin–orbit coupling, which usually lower absorption edges, are left out. Started from r²SCAN it averaged 0.1 eV above 24 simple solids' measured gaps, and started from HSE06 0.3, scattering by 0.2. From r²SCAN, shallow filled d levels left gaps too narrow, by 1.4 eV in CuCl and 0.5 in ZnO, probably partly because our basis is incomplete. Our DFT code calculates the quasiparticle levels. Our own scripts extrapolate them in plane waves and k-points, interpolate the corrections onto the crystal's denser bands, and for heavy atoms may estimate spin–orbit coupling from its effect in r²SCAN."}, "caution": "Some of these results are doubtful; see the notes after them.", "values": {"band_gap_by_G₀W₀_from_r²SCAN_in_eV": 4.03, "least_direct_gap_by_G₀W₀_from_r²SCAN_in_eV": 4.58, "excess_of_the_least_direct_gap_over_the_band_gap_by_G₀W₀_from_r²SCAN_in_eV": 0.55}, "structure": {"cell": {"a": 4.411, "c": 11.014}, "sites": [["Hg", "4e", 0, 0, 0.1161], ["Cl", "4e", 0, 0, 0.3389]], "relaxed_in": "r²SCAN+rVV10", "starting_structure": "a measured one from the Crystallography Open Database"}, "notes_on_the_results": {"notes": ["VASP repeated G₀W₀ from r²SCAN on the ground state's structure, with its own PAW files, on 32 k-points. A band edge lies off that mesh, so the two codes are taken to differ there as they do on it. VASP also repeated the runs that extrapolate the basis, up to a cutoff of 165 eV in the screening, on a coarse mesh. The corrections for finer meshes and higher cutoffs are our DFT code's.", "Band gap by G₀W₀: 4.03 eV with VASP's runs in place of those of our DFT code, against 3.99 from our DFT code alone. The least direct gap is 4.58 eV, against 4.53.", "G₀W₀ was repeated only on a coarser k-mesh and with the smaller bases, with no estimate of the repeat's own error. The corrections for finer meshes and for the largest basis are our DFT code's in both results, and are unchecked."]}, "run_times": {"this_calculation": ["VASP, G₀W₀@r²SCAN quasiparticle energies with their ground state, 4 runs (4 atoms): from 2.2 min (16 k-points, 272 bands, 100 eV screening cutoff) to 4.6 min (16 k-points, 544 bands, 165 eV screening cutoff) on 16 vCPUs (AMD EPYC), summing to 12 min."]}}